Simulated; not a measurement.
{"material": "amorphous SiO₂/largely crystalline HfO₂ with an oxide layer of 75% Ta and 25% V", "family": "dipole layers between amorphous silica and largely crystalline hafnia", "design": {"dopant": "Ta", "codopant": "V", "share": 25}, "added_cations_1e14_per_cm2": {"Ta": 5.44, "V": 1.81}, "method": "Learned potentials made this structure. NEP89 quenched the two films, and PET-MAD relaxed them, and then, with every mass set to 25 u, melted the middle of the stack at 5000 K, held it at 3200 K for 4.5 ps, cooled it to 1400 K in 9 ps and then to 100 K, and relaxed it. r²SCAN at 500 eV (PAW, Γ point, dipole correction) then relaxed it for up to 12 steps, towards 0.12 eV/Å. Atoms tagged 0 stayed where the potentials put them, and those tagged 2 moved as one body. The undoped stacks' and crystalline oxides' values were calculated beforehand in the DFT code, with the same PAW files. A threshold shift is the vacuum step of a blank, which is the same stack with a layer of HfO₂, less this stack's.", "check_against_measurements": "This method missed its check: for six elements, differences between mean shifts were 0.32 V off, where 0.25 was allowed and predicting no change gives 0.44. That supports a large change's direction, and not its size. The other quantities are unchecked. No measured shift was compared for V.", "limits": "There is no silicon channel, gate metal or fixed charge, and the layer was put at the interface by hand. The potentials have no explicit long-range electrostatics. PET-MAD's energies favour large dipoles more than r²SCAN's do, so it probably exaggerates differences between layers. The slab's free faces can set its gap. The melt's height is fixed by an assumed volume for each oxide, which the added thickness mostly repeats.", "note": "This is one small glass. Its step scatters from glass to glass by 0.6 to 1.2 V, depending on the layer, so only the mean of many is a prediction. A state's shares are as the DFT code divides it among the atoms, and another division would give other shares.", "zero_of_the_shifts": "The blank only adds HfO₂ to HfO₂, which should shift nothing, yet its vacuum step lies 0.26 ± 0.05 V from that of the stack with no layer, for an unknown cause. So the zero of these shifts is unsure by about that much, and those from the blank were mostly more negative than the measured ones. This layer's mean shift is negative from the blank and positive from the stack with no layer, so the calculation doesn't show which way it moves a threshold.", "threshold_shift_of_all_cells_V": {"mean": -0.199, "standard_error": 0.051, "cells": 126, "mean_from_the_stack_with_no_layer": 0.058}, "r2SCAN": {"vacuum_step_hafnia_less_silica_eV": -1.198, "slab_gap_eV": 2.117, "highest_filled_state_shares": {"Si": 0.0, "O": 0.95, "Hf": 0.05, "V": 0.0, "Ta": 0.0}, "lowest_empty_state_shares": {"Si": 0.01, "O": 0.25, "Hf": 0.01, "V": 0.7, "Ta": 0.03}, "threshold_shift_V": -0.735, "largest_force_left_eV_per_angstrom": 0.119, "dopants": {"Ta": {"effective_coordination_number": 4.58, "oxygen_bond_angstrom": 1.902, "share_of_its_oxygens_on_Si": 0.33, "share_of_its_oxygens_on_Hf": 0.52}, "V": {"effective_coordination_number": 4.05, "oxygen_bond_angstrom": 1.734, "share_of_its_oxygens_on_Si": 0.11, "share_of_its_oxygens_on_Hf": 0.67}}, "Si_O_Si_bridges": 42, "oxygens_on_one_Si": 12, "O_O_bonds": 0}, "structure_from_the_learned_potentials": {"cell_angstrom": [10.5, 10.5, 30.0], "elements": "Si O O O O Si Si O O O Si O Si O O Si Si O Si Si O O O O O O O Si O O Si O O O O O O O Si O Si Si O O Si O Si O O O O Si O O O O Si O O O Si O O Si O O Si O O Si Si Si O Hf Hf O O O O O O O O Hf O Hf O O O O O Hf O Hf O Hf O O O O O Hf Hf O O Hf Hf O O O O O Hf Hf O O O O Hf Hf O O O O Hf Hf O O O O Hf Hf O O Hf Hf O Hf Hf O O O Hf O O V O O O V Ta O O O Ta Ta O O O O O O O O Ta Ta O O O O Ta O", "tags": "0000010110110111001010101011001011000011011001010110110111100001101001002212221211111122212121211221211122121112221111221221121112222221122122111111111111111111111111111111", "positions_angstrom": [[2.89, 8.423, 5.853], [7.888, 6.806, 6.202], [8.286, 2.009, 7.18], [9.665, 8.575, 5.705], [4.387, 8.602, 5.278], [6.844, 3.071, 13.974], [6.776, 9.222, 8.735], [4.188, 3.257, 9.907], [10.452, 4.327, 12.518], [8.072, 8.752, 7.871], [9.547, 10.186, 12.129], [0.28, 5.356, 10.144], [1.938, 3.24, 6.92], [7.245, 0.016, 9.557], [8.816, 6.234, 13.403], [9.202, 5.588, 9.954], [1.843, 8.073, 8.394], [3.144, 2.26, 6.441], [8.536, 7.325, 12.25], [1.388, 6.0, 6.395], [6.313, 2.057, 10.636], [4.971, 0.527, 5.688], [2.118, 9.124, 12.536], [1.742, 9.541, 5.496], [8.422, 4.425, 10.785], [8.966, 5.626, 8.39], [8.826, 6.97, 10.708], [9.184, 3.485, 11.884], [0.643, 9.047, 7.853], [0.4, 2.81, 6.616], [0.292, 1.277, 10.2], [2.182, 4.626, 6.158], [3.803, 7.47, 11.22], [4.5, 1.991, 17.412], [7.006, 9.18, 5.443], [5.868, 2.868, 6.132], [1.496, 6.551, 7.927], [10.315, 5.756, 6.098], [2.244, 7.868, 11.508], [6.14, 8.246, 9.901], [8.16, 8.385, 6.277], [4.013, 1.804, 14.167], [2.942, 1.353, 13.016], [10.125, 0.452, 6.226], [8.85, 5.644, 6.766], [1.86, 1.701, 10.31], [0.329, 9.528, 6.316], [1.8, 8.219, 9.987], [4.987, 1.571, 8.192], [9.864, 2.284, 11.058], [1.484, 6.559, 12.126], [9.874, 1.693, 7.197], [10.389, 10.304, 10.746], [5.516, 2.193, 13.564], [2.157, 7.042, 5.418], [8.059, 0.347, 12.019], [6.813, 0.574, 11.014], [2.262, 4.165, 11.178], [9.363, 8.654, 12.591], [5.635, 9.435, 7.608], [4.702, 1.822, 6.599], [6.578, 3.609, 8.494], [3.113, 8.473, 7.47], [1.022, 5.106, 11.557], [0.022, 0.355, 13.219], [1.97, 3.516, 8.505], [2.579, 3.138, 9.967], [10.328, 1.296, 8.682], [8.047, 4.34, 6.302], [5.544, 2.631, 9.316], [7.188, 3.207, 7.024], [5.518, 9.542, 5.995], [3.531, 2.223, 22.894], [0.031, 0.753, 24.287], [3.726, 3.896, 16.772], [7.027, 2.223, 22.899], [5.276, 4.71, 24.664], [5.282, 7.152, 24.715], [5.281, 8.978, 21.092], [5.283, 9.96, 24.66], [0.295, 8.85, 18.603], [1.49, 7.051, 17.257], [8.767, 8.937, 21.107], [0.116, 8.408, 16.565], [1.338, 9.304, 15.279], [10.332, 5.022, 20.639], [0.028, 4.751, 22.707], [0.025, 7.474, 22.902], [0.036, 10.002, 22.703], [6.969, 1.36, 20.379], [1.784, 9.957, 24.658], [3.644, 9.981, 20.49], [3.528, 4.752, 22.709], [3.849, 5.047, 20.585], [0.029, 2.226, 22.901], [7.098, 4.902, 20.62], [1.817, 8.991, 20.903], [3.529, 7.472, 22.904], [8.777, 4.71, 24.663], [3.101, 9.216, 18.687], [7.033, 7.47, 22.896], [5.308, 2.151, 19.359], [4.109, 10.442, 17.154], [1.867, 3.834, 20.998], [1.783, 1.899, 24.711], [3.532, 0.753, 24.286], [8.862, 2.192, 19.384], [8.775, 7.155, 24.722], [3.718, 3.783, 18.979], [5.174, 0.114, 19.072], [8.746, 3.433, 21.105], [3.535, 9.997, 22.704], [7.029, 6.004, 24.291], [8.777, 3.34, 23.189], [8.664, 6.025, 20.408], [5.53, 6.044, 20.678], [4.011, 8.511, 16.368], [7.136, 8.863, 18.645], [7.028, 0.755, 24.29], [8.779, 8.59, 23.187], [5.285, 3.486, 21.022], [1.777, 4.707, 24.663], [8.783, 9.963, 24.655], [8.804, 0.141, 19.212], [1.79, 2.612, 19.41], [1.778, 8.588, 23.187], [8.4, 4.543, 16.456], [8.999, 9.63, 16.395], [3.589, 3.105, 15.006], [5.277, 1.904, 24.717], [5.278, 3.343, 23.189], [5.282, 8.588, 23.188], [1.773, 7.149, 24.717], [7.03, 10.0, 22.706], [0.024, 6.003, 24.292], [7.034, 9.844, 20.454], [0.373, 1.28, 20.137], [1.78, 3.341, 23.187], [3.526, 6.002, 24.294], [1.082, 1.551, 15.08], [8.777, 1.903, 24.716], [7.03, 4.748, 22.708], [10.415, 9.822, 20.349], [10.436, 3.667, 19.197], [3.431, 6.456, 19.226], [0.961, 1.876, 16.718], [6.945, 7.561, 12.399], [0.992, 6.524, 20.175], [9.926, 1.919, 17.403], [7.214, 3.362, 16.933], [8.049, 5.949, 15.134], [6.63, 7.068, 15.642], [6.753, 4.669, 14.245], [1.953, 0.822, 17.613], [5.398, 8.327, 11.705], [1.773, 0.019, 13.881], [7.218, 3.69, 18.937], [1.781, 3.366, 17.298], [3.867, 5.733, 15.816], [7.257, 2.427, 15.43], [6.026, 10.212, 16.459], [7.375, 1.677, 17.812], [4.687, 7.98, 13.575], [5.566, 10.203, 11.664], [1.985, 7.584, 18.945], [7.591, 10.191, 17.438], [3.671, 0.463, 15.113], [3.374, 1.458, 20.187], [9.439, 6.941, 15.894], [8.105, 2.928, 12.945], [4.749, 7.276, 15.312], [5.807, 4.216, 16.857]]}, "structure_after_r2SCAN": {"cell_angstrom": [10.5, 10.5, 30.0], "elements": "Si O O O O Si Si O O O Si O Si O O Si Si O Si Si O O O O O O O Si O O Si O O O O O O O Si O Si Si O O Si O Si O O O O Si O O O O Si O O O Si O O Si O O Si O O Si Si Si O Hf Hf O O O O O O O O Hf O Hf O O O O O Hf O Hf O Hf O O O O O Hf Hf O O Hf Hf O O O O O Hf Hf O O O O Hf Hf O O O O Hf Hf O O O O Hf Hf O O Hf Hf O Hf Hf O O O Hf O O V O O O V Ta O O O Ta Ta O O O O O O O O Ta Ta O O O O Ta O", "tags": "0000010110110111001010101011001011000011011001010110110111100001101001002212221211111122212121211221211122121112221111221221121112222221122122111111111111111111111111111111", "positions_angstrom": [[2.89, 8.423, 5.853], [7.888, 6.806, 6.202], [8.286, 2.009, 7.18], [9.665, 8.575, 5.705], [4.387, 8.602, 5.278], [7.226, 3.248, 14.088], [6.776, 9.222, 8.735], [4.235, 3.329, 9.862], [10.631, 4.418, 12.517], [8.072, 8.752, 7.871], [9.656, 10.348, 12.144], [0.381, 5.428, 10.123], [1.938, 3.24, 6.92], [7.261, 0.033, 9.536], [9.18, 6.428, 13.372], [9.304, 5.683, 9.941], [1.843, 8.073, 8.394], [3.144, 2.26, 6.441], [8.695, 7.434, 12.209], [1.388, 6.0, 6.395], [6.311, 2.07, 10.631], [4.971, 0.527, 5.688], [2.198, 9.27, 12.474], [1.742, 9.541, 5.496], [8.539, 4.558, 10.838], [8.966, 5.626, 8.39], [9.016, 7.106, 10.664], [9.367, 3.6, 11.872], [0.643, 9.047, 7.853], [0.4, 2.81, 6.616], [0.387, 1.354, 10.168], [2.182, 4.626, 6.158], [3.909, 7.564, 11.311], [5.032, 2.225, 17.545], [7.006, 9.18, 5.443], [5.868, 2.868, 6.132], [1.496, 6.551, 7.927], [10.315, 5.756, 6.098], [2.348, 7.978, 11.509], [6.202, 8.252, 9.915], [8.16, 8.385, 6.277], [4.44, 1.918, 14.324], [3.33, 1.349, 13.232], [10.125, 0.452, 6.226], [8.85, 5.644, 6.766], [1.966, 1.742, 10.31], [0.329, 9.528, 6.316], [1.899, 8.252, 9.976], [4.987, 1.571, 8.192], [10.018, 2.43, 10.986], [1.588, 6.666, 12.114], [9.874, 1.693, 7.197], [10.529, 10.404, 10.784], [5.897, 2.386, 13.674], [2.157, 7.042, 5.418], [8.207, 0.554, 11.947], [6.908, 0.625, 11.0], [2.37, 4.258, 11.14], [9.369, 8.835, 12.58], [5.635, 9.435, 7.608], [4.702, 1.822, 6.599], [6.578, 3.609, 8.494], [3.113, 8.473, 7.47], [1.149, 5.218, 11.531], [0.128, 0.511, 13.26], [1.97, 3.516, 8.505], [2.638, 3.199, 9.951], [10.328, 1.296, 8.682], [8.047, 4.34, 6.302], [5.559, 2.633, 9.306], [7.188, 3.207, 7.024], [5.518, 9.542, 5.995], [4.262, 2.669, 22.98], [0.762, 1.199, 24.373], [4.298, 4.085, 16.831], [7.758, 2.668, 22.984], [6.007, 5.156, 24.749], [6.013, 7.597, 24.8], [6.003, 9.364, 21.196], [6.014, 10.406, 24.746], [0.939, 9.157, 18.68], [2.13, 7.345, 17.343], [9.494, 9.372, 21.19], [0.668, 8.571, 16.647], [1.785, 9.426, 15.23], [11.053, 5.422, 20.726], [0.759, 5.197, 22.792], [0.756, 7.92, 22.987], [0.767, 10.448, 22.788], [7.668, 1.788, 20.487], [2.515, 10.403, 24.744], [4.353, 10.351, 20.591], [4.259, 5.197, 22.794], [4.546, 5.418, 20.64], [0.76, 2.671, 22.986], [7.822, 5.308, 20.678], [2.518, 9.402, 20.989], [4.26, 7.918, 22.99], [9.508, 5.156, 24.748], [3.787, 9.598, 18.778], [7.764, 7.916, 22.981], [5.97, 2.496, 19.437], [4.917, 10.667, 17.229], [2.584, 4.221, 21.08], [2.514, 2.344, 24.796], [4.263, 1.198, 24.371], [9.537, 2.626, 19.485], [9.506, 7.601, 24.807], [4.363, 4.137, 19.029], [5.924, 0.456, 19.222], [9.466, 3.856, 21.194], [4.266, 10.443, 22.789], [7.76, 6.45, 24.376], [9.508, 3.786, 23.275], [9.392, 6.425, 20.479], [6.234, 6.411, 20.712], [4.643, 8.706, 16.517], [7.904, 9.208, 18.778], [7.759, 1.201, 24.375], [9.51, 9.036, 23.272], [5.991, 3.878, 21.063], [2.508, 5.153, 24.748], [9.514, 10.409, 24.74], [9.488, 0.565, 19.285], [2.457, 2.975, 19.492], [2.51, 9.034, 23.272], [9.011, 4.757, 16.381], [9.718, 9.973, 16.506], [3.971, 3.255, 15.098], [6.008, 2.349, 24.802], [6.009, 3.788, 23.274], [6.013, 9.034, 23.273], [2.504, 7.595, 24.802], [7.761, 10.446, 22.791], [0.755, 6.449, 24.378], [7.738, 10.266, 20.573], [1.037, 1.679, 20.234], [2.511, 3.786, 23.272], [4.257, 6.448, 24.38], [1.494, 1.629, 15.164], [9.508, 2.349, 24.802], [7.761, 5.194, 22.793], [11.128, 10.209, 20.402], [11.147, 4.059, 19.287], [4.126, 6.84, 19.286], [1.443, 2.165, 16.791], [7.087, 7.448, 12.345], [1.727, 6.922, 20.293], [10.395, 2.355, 17.451], [7.839, 3.607, 17.002], [8.543, 6.169, 15.146], [7.137, 7.309, 15.633], [7.191, 4.853, 14.343], [2.295, 1.127, 17.767], [5.55, 8.342, 11.761], [1.907, 0.174, 13.848], [8.037, 4.116, 18.967], [2.363, 3.618, 17.369], [4.402, 5.914, 15.904], [7.736, 2.621, 15.524], [6.776, 10.417, 16.585], [7.878, 2.01, 17.943], [4.956, 8.116, 13.655], [5.759, 10.207, 11.742], [2.674, 7.953, 19.006], [8.339, 10.533, 17.584], [4.425, 0.676, 15.354], [4.056, 1.808, 20.263], [9.93, 7.202, 15.906], [8.389, 3.012, 12.985], [5.244, 7.463, 15.39], [6.401, 4.417, 16.997]]}, "run_times": ["melt and quench of 2 cells with the learned potential PET-MAD, 64 runs (172 atoms): 2,149 to 5,078 s each on 4 vCPUs (AMD EPYC, Intel Xeon).", "r²SCAN relaxation, 128 runs (172 atoms): 144 to 738 s each on 16 vCPUs (AMD EPYC, Intel Xeon).", "HSE06 single point, 4 runs (172 atoms): 580 to 1,245 s each on 16 vCPUs (AMD EPYC, Intel Xeon)."]}